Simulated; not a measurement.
{"series": "Loss of F from MOF3 as a radical, in the gas", "what_changes": "the central atom, M", "about": "These values are gathered from the members' own records, and the series may have further members that aren't given here. A pair of members is compared in the methods that have both. The methods disagree on it if two put it in opposite orders, each by more than any stated margin, and it's otherwise too close to tell if one is within that margin. Signs are counted likewise. A percentage is null where the mean size is within the margin. Agreement between methods doesn't show that they're right.", "quantities": [{"quantity": "the reaction's enthalpy at 298 K, in kJ/mol", "methods_and_checks": ["Single points, in Gaussian bases, on PBE0-D3(BJ) structures, with shared vibrational and spin–orbit terms. CCSD(T) is in a triple-zeta basis, with MP2's correction to quadruple zeta. A member may never have been made. The check that follows covers only the members that are marked as within it. On 30 measured transition metals' bond enthalpies (nearly all to F, Cl or methyl, and none of them to Zr or Hf), ωB97M-V is off by a mean of 18 kJ/mol (4.8%), and passes the marks that were set beforehand."], "members": [{"member": "VOF3", "note": "It's within the check.", "ωB97M-V": 463.1, "PBE0-D3(BJ)": 468.7, "r²SCAN-D4": 521.3, "ωB97M(2)": 497.6, "CCSD(T)": 479.1}, {"member": "NbOF3", "ωB97M-V": 600.9, "PBE0-D3(BJ)": 593.6, "r²SCAN-D4": 612.4, "ωB97M(2)": 600.7, "CCSD(T)": 598.4}, {"member": "TaOF3", "note": "It's within the check.", "ωB97M-V": 626.2, "PBE0-D3(BJ)": 615.8, "r²SCAN-D4": 632.0, "ωB97M(2)": 623.9, "CCSD(T)": 629.4}, {"member": "MoOF3", "note": "It's within the check.", "ωB97M-V": 447.8, "PBE0-D3(BJ)": 442.9, "r²SCAN-D4": 471.1, "ωB97M(2)": 451.4, "CCSD(T)": 440.4}], "agreement": {"margin": 4.0, "all methods": {"on_each_member's_sign": {"agree": 4, "disagree": 0}, "on_each_pair's_order": {"agree": 6, "disagree": 0}}, "PBE0-D3(BJ) against ωB97M-V": {"on_each_member's_sign": {"agree": 4, "disagree": 0}, "on_each_pair's_order": {"agree": 6, "disagree": 0}, "mean_difference": -4.25, "mean_absolute_difference_as_percent_of_the_mean_size": 1.3, "mean_absolute_difference_in_changes_between_members_as_percent_of_their_mean_size": 7.5}, "r²SCAN-D4 against ωB97M-V": {"on_each_member's_sign": {"agree": 4, "disagree": 0}, "on_each_pair's_order": {"agree": 6, "disagree": 0}, "mean_difference": 24.7, "mean_absolute_difference_as_percent_of_the_mean_size": 4.6, "mean_absolute_difference_in_changes_between_members_as_percent_of_their_mean_size": 25.1}, "ωB97M(2) against ωB97M-V": {"on_each_member's_sign": {"agree": 4, "disagree": 0}, "on_each_pair's_order": {"agree": 6, "disagree": 0}, "mean_difference": 8.9, "mean_absolute_difference_as_percent_of_the_mean_size": 1.9, "mean_absolute_difference_in_changes_between_members_as_percent_of_their_mean_size": 17.0}, "CCSD(T) against ωB97M-V": {"on_each_member's_sign": {"agree": 4, "disagree": 0}, "on_each_pair's_order": {"agree": 6, "disagree": 0}, "mean_difference": 2.32, "mean_absolute_difference_as_percent_of_the_mean_size": 1.4, "mean_absolute_difference_in_changes_between_members_as_percent_of_their_mean_size": 11.3}}}, {"quantity": "the length of the bond that breaks, in Å", "methods_and_checks": ["Relaxed in PBE0-D3(BJ), in the DFT code. On 33 measured gas-phase bond lengths, PBE0-D3(BJ) is off by a mean of 0.009 Å (0.5%), and passes the marks that were set beforehand."], "members": [{"member": "VOF3", "PBE0-D3(BJ)": 1.713}, {"member": "NbOF3", "PBE0-D3(BJ)": 1.857}, {"member": "TaOF3", "PBE0-D3(BJ)": 1.859}, {"member": "MoOF3", "PBE0-D3(BJ)": 1.852}]}]}